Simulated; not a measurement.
{"reaction": "Bi(OMe)3 + H2O → Bi(OH)(OMe)2 + MeOH", "what": "Exchange of OMe in trimethoxobismuth with H2O, in the gas", "ligands": {"OMe": "methoxo", "OH": "hydroxo"}, "about": "Each species is calculated as one uncharged molecule in vacuum, in its lowest form found, whatever its form in a real solid, liquid or vapour. Molecules are chosen to fill series, and some have never been made.", "series": ["Exchange of OMe in M(OMe)3 with H2O, in the gas", "Exchange of X in BiX3 with H2O, in the gas"], "method": {"program": "The DFT code, in Gaussian basis sets, with all electrons and scalar relativity (X2C).", "structures": "Shapes, conformers and spins were searched with the learned potential OrbMol-v2. The lowest few of each spin were then relaxed in PBE0-D3(BJ), which also gave the harmonic vibrations. That used x2c-TZVPPall on C and H, and the energies' basis on other atoms.", "energies": "Single points on those structures, each with a search for lower electronic states, in x2c-TZVPPall (quadruple zeta from K on) with added diffuse functions, and with no counterpoise correction. Open shells are unrestricted, and so is a singlet where that lowers it. Each species has the spin that is lowest in ωB97M-V, which is the main method. ωB97M(2) is a double hybrid.", "CCSD(T)": "On restricted Hartree–Fock orbitals, in x2c-TZVPPall, plus MP2's change on going to x2c-QZVPPall with added diffuse functions. Hf to Hg instead have cc-pwCVTZ-PP and cc-pwCVQZ-PP, with core potentials. The valence is correlated, with any shells just under it, and the rest is frozen. It isn't extrapolated to a complete basis.", "thermal_terms": "An ideal gas at 1 bar, of rigid rotors with PBE0-D3(BJ)'s unscaled harmonic vibrations. The entropy of modes under about 100 cm⁻¹ is damped by Grimme's formula. Only one conformer counts, so entropies and free energies of floppy molecules are rough. All the methods share these terms, and the spin–orbit shift.", "charges_and_bond_orders": "Intrinsic charges and spin populations come from the DFT code's own form of intrinsic atomic orbitals, and bond orders are Wiberg–Mayer indices in similar orbitals.", "spin_orbit_coupling": "Its shift is that of self-consistent two-component PBE0, in a triple-zeta basis with spin–orbit core potentials on heavy atoms. A light degenerate radical has its first-order lowering instead, and a free F, Cl or Br atom has its hydride's shift plus that lowering (an atom's from the DFT code's built-in PBE atom)."}, "check_against_measurements": "This reaction counts as unchecked, as the check had too few cases like it. On 30 measured exchange enthalpies (nearly all the mean, per ligand, of replacing all of a centre's halides, methyls or hydrides with HF or water), ωB97M-V is off by a mean of 5 kJ/mol (11%), and passes the marks that were set beforehand.", "check_of_the_search": "Of 139 random reactions that were searched again, with 2.5 times the effort and other random starts, 0 of 263 species and 2 of 32 saddles came out over 4 kJ/mol lower. The largest fall in a barrier was 41 kJ/mol (13%). The reaction enthalpies moved by a mean of 0.1 kJ/mol (0.04%). That leaves out 1 whose repeat hadn't ended.", "products_less_reactants": {"enthalpy_at_298_K_kJ_per_mol": {"ωB97M-V": 2.7, "PBE0-D3(BJ)": 2.3, "r²SCAN-D4": 1.1, "ωB97M(2)": 3.5, "CCSD(T)": 5.7}, "agreement": "The 5 values leave its sign open, as at least one is within 4 kJ/mol of zero. They span 5 kJ/mol.", "its_parts_kJ_per_mol": {"ωB97M-V electronic energy": 1.9, "spin–orbit shift": -0.2, "PBE0-D3(BJ) zero-point energy": 3.1, "heating to 298 K": -2.1}, "PBE0-D3(BJ)_entropy_at_298_K_J_per_mol_K": 33, "ωB97M-V_Gibbs_energy_at_1_bar_kJ_per_mol": {"298 K": -7, "500 K": -13, "700 K": -19}, "D3(BJ)_dispersion's_part_of_PBE0's_value_kJ_per_mol": 6.2}, "barrier": {"path": "One step, in the reactant's spin, in which one molecule of the co-reactant binds to the centre, and passes a hydrogen to the leaving ligand's donor atom. No other mechanism was searched, and one may be faster. Any complex of the two reactants isn't calculated here. Where a Lewis acid meets a base such as NH3 or H2O, the barrier from their complex can be higher by 100 kJ/mol or more.", "search": "It's the lowest found in 32 tries with the learned potential OrbMol-v2, refined in PBE0-D3(BJ). Only the potential's own saddle, which lies close by, was followed downhill to both sides.", "check_against_measurements": "This kind of step is unchecked, as the check had no such case. A check on 9 measured activation energies (of β-hydride elimination from alkyls of B, Al and Ga, and of the decay of SiH4, Si2H6 and GeH4) missed its marks, as only 5 gave a saddle in PBE0. With ωB97M-V added for such saddles, 9 of the same cases give one, and ωB97M-V is off by a mean of 10 kJ/mol (6.3%), and most on Si2H6, whose saddle lies under its products. Its changes between like molecules are 83% off, and too few are clear for a verdict.", "from_the_separate_reactants_to_the_saddle_without_tunnelling": {"enthalpy_at_298_K_kJ_per_mol": {"ωB97M-V": 17.2, "PBE0-D3(BJ)": 10.9, "r²SCAN-D4": 1.1, "ωB97M(2)": 19.1, "CCSD(T)": 20.9}, "agreement": "The 5 values leave its sign open, as at least one is within 4 kJ/mol of zero. They span 20 kJ/mol, or 115% of ωB97M-V's.", "its_parts_kJ_per_mol": {"ωB97M-V electronic energy": 20.2, "spin–orbit shift": 1.6, "PBE0-D3(BJ) zero-point energy": 0.3, "heating to 298 K": -4.9}, "PBE0-D3(BJ)_entropy_at_298_K_J_per_mol_K": -145, "ωB97M-V_Gibbs_energy_at_1_bar_kJ_per_mol": {"298 K": 60, "500 K": 92, "700 K": 124}, "D3(BJ)_dispersion's_part_of_PBE0's_value_kJ_per_mol": -5.7}, "saddle_in_PBE0-D3(BJ)": {"imaginary_wavenumber_cm⁻¹": 520, "breaking": [{"bond": "O–H", "length_Å": 1.313, "order": 0.34}, {"bond": "Bi–O", "length_Å": 2.295, "order": 0.39}], "forming": [{"bond": "O–H", "length_Å": 1.118, "order": 0.5}, {"bond": "Bi–O", "length_Å": 2.303, "order": 0.41}], "moving_hydrogen's_intrinsic_charge_e": 0.37, "centre's_intrinsic_charge_e": 1.5, "atoms_Å": "Bi 0.000 0.000 0.000; C 0.296 -0.004 3.042; O -0.486 0.410 1.944; H 1.220 0.575 3.121; H -0.299 0.156 3.945; H 0.574 -1.060 2.991; C 2.059 2.508 0.160; O 1.090 1.903 -0.676; H 2.771 1.755 0.497; H 2.583 3.284 -0.401; H 1.592 2.958 1.042; C 2.815 -1.012 -0.286; O 1.902 -0.588 0.685; H 3.531 -1.706 0.167; H 3.383 -0.175 -0.715; H 2.345 -1.545 -1.129; O -1.203 1.943 -0.289; H 0.047 2.273 -0.520; H -1.506 2.219 0.580"}}, "rates": {"method": "Transition-state theory for this one path, with no tunnelling or recrossing, for a free precursor molecule in 100 Pa of the co-reactant. It's capped where the step or its reverse would outrun the collisions of hard spheres 5 Å across. Where the two bind by over about 90 kJ/mol, most of the precursor can be held as their complex, and reacts more slowly than this. It's the forward rate alone, in the high-pressure limit, so a small molecule at a reactor's pressure can be far slower, and a surface far faster. The rates aren't checked against measurements, and an error of 10 kJ/mol changes one 8-fold at 300 °C. The methods share their entropies, whose error can be tenfold too, and isn't in the spread.", "200 °C": {"log10_of_the_rate_per_s": {"ωB97M-V": 0.3, "PBE0-D3(BJ)": 1.0, "r²SCAN-D4": 2.1, "ωB97M(2)": 0.1, "CCSD(T)": -0.1}, "spread_across_methods_in_powers_of_ten": 2.2, "in_ωB97M-V": {"set_by": "the saddle", "ΔH_kJ_per_mol": 17, "log10_of_the_prefactor_of_exp(−ΔH/RT)_per_s": 2.2}}, "300 °C": {"log10_of_the_rate_per_s": {"ωB97M-V": 0.7, "PBE0-D3(BJ)": 1.2, "r²SCAN-D4": 2.1, "ωB97M(2)": 0.5, "CCSD(T)": 0.3}, "spread_across_methods_in_powers_of_ten": 1.8, "in_ωB97M-V": {"set_by": "the saddle", "ΔH_kJ_per_mol": 17, "log10_of_the_prefactor_of_exp(−ΔH/RT)_per_s": 2.2}}, "400 °C": {"log10_of_the_rate_per_s": {"ωB97M-V": 0.9, "PBE0-D3(BJ)": 1.4, "r²SCAN-D4": 2.1, "ωB97M(2)": 0.7, "CCSD(T)": 0.6}, "spread_across_methods_in_powers_of_ten": 1.5, "in_ωB97M-V": {"set_by": "the saddle", "ΔH_kJ_per_mol": 18, "log10_of_the_prefactor_of_exp(−ΔH/RT)_per_s": 2.3}}}, "species": [{"species": "Bi(OMe)3", "name": "trimethoxobismuth", "formula": "C3H9BiO3", "spin": "singlet", "starts_relaxed": {"by the learned potential": 40, "by DFT, until clearly higher": 2}, "in_PBE0-D3(BJ)": {"bonds_to_the_centre": [{"ligand": "OMe", "count": 3, "distances_Å": {"Bi–O": 2.053}, "bond_order": 0.74, "relaxed_force_constant_N_per_m": 268, "ligand's_intrinsic_charge_e": -0.49}], "angles_degrees": {"O–Bi–O": [97]}, "centre's_charge_e": {"intrinsic": 1.48, "Bader": 1.81}, "dipole_moment_D": 0.54, "highest_filled_level_eV": -7.61, "orbital_gap_eV": 6.8, "zero_point_energy_kJ_per_mol": 326.5, "entropy_at_298_K_J_per_mol_K": 441, "strongest_harmonic_infrared_bands_[cm⁻¹,km/mol]": [[490, 192], [1088, 221], [1117, 280], [3004, 207], [3064, 121]], "atoms_Å": "Bi 0.000 0.000 0.000; C -0.066 1.315 2.754; O -0.443 0.190 1.995; H -0.724 1.377 3.625; H 0.967 1.230 3.112; H -0.156 2.249 2.190; C 1.844 2.428 -0.089; O 0.543 1.952 -0.334; H 1.979 2.704 0.964; H 2.614 1.695 -0.351; H 2.003 3.322 -0.698; C 2.579 -0.746 1.450; O 1.891 -0.769 0.223; H 1.921 -0.945 2.302; H 3.072 0.220 1.618; H 3.349 -1.521 1.426"}}, {"species": "H2O", "name": "water", "formula": "H2O", "smiles": "O", "spin": "singlet"}, {"species": "Bi(OH)(OMe)2", "name": "hydroxodimethoxobismuth", "formula": "C2H7BiO3", "spin": "singlet", "starts_relaxed": {"by the learned potential": 32, "by DFT, until clearly higher": 3}, "in_PBE0-D3(BJ)": {"bonds_to_the_centre": [{"ligand": "OH", "count": 1, "distances_Å": {"Bi–O": 2.042}, "bond_order": 0.79, "relaxed_force_constant_N_per_m": 294, "ligand's_intrinsic_charge_e": -0.49}, {"ligand": "OMe", "count": 2, "distances_Å": {"Bi–O": 2.052}, "bond_order": 0.74, "relaxed_force_constant_N_per_m": 269, "ligand's_intrinsic_charge_e": -0.49}], "angles_degrees": {"O–Bi–O": [89, 95, 99]}, "centre's_charge_e": {"intrinsic": 1.48, "Bader": 1.8}, "dipole_moment_D": 1.86, "highest_filled_level_eV": -7.58, "orbital_gap_eV": 6.51, "zero_point_energy_kJ_per_mol": 251.1, "entropy_at_298_K_J_per_mol_K": 424, "strongest_harmonic_infrared_bands_[cm⁻¹,km/mol]": [[316, 81], [494, 109], [1089, 164], [1105, 190], [2991, 95]], "atoms_Å": "Bi 0.000 0.000 0.000; O -0.673 0.823 1.744; H -0.010 1.442 2.067; C -0.446 2.847 -0.909; O -0.521 1.497 -1.302; H -0.686 3.465 -1.778; H -1.161 3.081 -0.113; H 0.556 3.124 -0.561; C 2.769 1.018 -0.652; O 1.878 0.751 0.404; H 3.217 0.101 -1.056; H 3.580 1.640 -0.264; H 2.294 1.560 -1.478"}}, {"species": "MeOH", "name": "methanol", "formula": "CH4O", "smiles": "CO", "spin": "singlet"}], "run_times": ["search over shapes, conformers and spins, with the learned potential OrbMol-v2, 4 runs (3 to 16 atoms): 13 to 233 s each on 4 vCPUs (AMD EPYC).", "PBE0-D3(BJ) relaxations and vibrations, in the DFT code, 2 runs (13 to 16 atoms): 265 to 323 s each on 8 vCPUs (AMD EPYC, Intel Xeon).", "single points in four functionals, with PBE0's charges and bond orders, in the DFT code, 3 runs (13 to 19 atoms): 93 to 183 s each on 8 vCPUs (AMD EPYC).", "PBE0-D3(BJ) relaxations and vibrations, in the DFT code, 2 runs (3 to 6 atoms): 7 to 16 s each on 4 vCPUs (AMD EPYC).", "single points in four functionals, with PBE0's charges and bond orders, in the DFT code, 2 runs (3 to 6 atoms): 13 to 20 s each on 4 vCPUs (AMD EPYC).", "PBE0 single points without and with spin–orbit coupling, in the DFT code, 2 runs (16 to 19 atoms): 15 to 16 s each on 8 vCPUs (AMD EPYC).", "CCSD(T) in a triple-zeta basis, and MP2 in a quadruple-zeta one, in the DFT code, 2 runs (13 to 16 atoms): 106 to 261 s each on 16 vCPUs (AMD EPYC).", "PBE0 single points without and with spin–orbit coupling, in the DFT code, 3 runs (3 to 13 atoms): 3 to 12 s each on 4 vCPUs (AMD EPYC).", "CCSD(T) in a triple-zeta basis, and MP2 in a quadruple-zeta one, in the DFT code, 2 runs (3 to 6 atoms): 3 to 5 s each on 4 vCPUs (AMD EPYC).", "search for the saddle point, with the learned potential OrbMol-v2 (19 atoms): 557 s on 4 vCPUs (AMD EPYC).", "PBE0-D3(BJ) saddle search and vibrations, in the DFT code (19 atoms): 308 s on 8 vCPUs (AMD EPYC).", "CCSD(T) in a triple-zeta basis, and MP2 in a quadruple-zeta one, in the DFT code (19 atoms): 369 s on 32 vCPUs (AMD EPYC)."]}